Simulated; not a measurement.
{"formula": "MgMoN2", "space_group": "P6_3/mmc", "property": "electric field gradients and quadrupole couplings", "method": {"name": "r²SCAN", "program": "dft", "known_error": "In our tests on 74 crystals, 83 quadrupole couplings of various elements lay typically 10% from the measured ones, and within 25% four times in five, though small ones can be far off."}, "notes": ["The gradients are for atoms at rest. Vzz is the tensor's principal value of largest size. A coupling is the size of eQVzz/h, for the isotope's tabulated quadrupole moment Q (Stone, IAEA, INDC(NDS)-0833, 2021)."], "values": {"sites": {"Mg": {"Vzz_1e21_V_per_m2": -0.15, "asymmetry": 0.0, "isotope": "25Mg", "quadrupole_coupling_size_MHz": 0.724, "highest_NQR_line_MHz": 0.217}, "Mo": {"Vzz_1e21_V_per_m2": -4.47, "asymmetry": 0.0, "isotope": "95Mo", "quadrupole_coupling_size_MHz": 2.38, "highest_NQR_line_MHz": 0.713}, "N": {"Vzz_1e21_V_per_m2": -1.9, "asymmetry": 0.0, "Vzz_axis": "along c", "isotope": "14N", "quadrupole_coupling_size_MHz": 0.937, "highest_NQR_line_MHz": 0.703}}}, "structure": {"cell": {"a": 2.909, "c": 10.527}, "sites": [["Mg", "2a", 0, 0, 0], ["Mo", "2c", "1/3", "2/3", 0.25], ["N", "4f", "1/3", "2/3", 0.6275]], "relaxed_in": "r²SCAN", "starting_structure": "a measured one from the Crystallography Open Database"}, "ground_state": {"method": "r²SCAN", "program": "dft", "energy_above_hull_meV_per_atom": 0, "magnetic_order": "none"}, "notes_on_the_results": {"notes": ["By Löwdin's projections, N's p orbital along the axis of Vzz holds 1.56 electrons, and the two across it 1.45 each on average. These counts move charge from anions to cations, so they compare only between sites with like neighbours, and to about 0.03 electron. So small an imbalance says little about the gradient.", "The remaining notes are on the crystal's structure and ground state.", "At its size, the gap in r²SCAN is typically 20 to 40% too narrow, by our tests, and can be under half the real one."]}, "run_times": {"this_property": ["r²SCAN single point with electric field gradients (8 atoms, 676 k-points): 8 s on 4 vCPUs (Intel Xeon).", "r²SCAN single point (8 atoms, 676 k-points): 10 s on 4 vCPUs (Intel Xeon).", "Together these used 72 vCPU-seconds."]}}